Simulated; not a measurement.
{"formula": "AgScMo2O8", "space_group": "P-3m1", "property": "band gap under pressure", "method": {"name": "r²SCAN, from cells of slightly less and more volume with the shape and atoms relaxed, at 0 K", "program": "dft", "known_error": "In our tests of r²SCAN on nine mostly stiff crystals without moments, the gap's dE/d ln V was on average 1.0 eV from the measured one and its dE/dP 7 meV per GPa, though a soft crystal's error per GPa can be many times that."}, "notes": ["The remaining notes are on the crystal's structure and ground state.", "r²SCAN puts Cu's and Ag's filled d levels too high, so such a compound's gap is typically 0.8 to 1.5 eV too narrow, and can close."], "caution": "Some of these results are doubtful; see the notes after them.", "values": {"gap_slope_with_pressure_meV_per_GPa": -74.8, "gap_slope_with_log_volume_eV": 4.33, "least_direct_gap_slope_with_log_volume_eV": 4.49, "hydrostatic_bulk_modulus_GPa": 57.9}, "structure": {"cell": {"a": 5.808, "c": 6.399}, "sites": [["Ag", "1a", 0, 0, 0], ["Sc", "1b", 0, 0, 0.5], ["Mo", "2d", "1/3", "2/3", 0.2128], ["O", "2d", "1/3", "2/3", 0.9452], ["O", "6i", 0.1648, 0.8352, 0.3014]], "relaxed_in": "r²SCAN", "starting_structure": "a calculated one from the Alexandria database"}, "ground_state": {"method": "r²SCAN", "program": "dft", "energy_above_hull_meV_per_atom": 24, "band_gap_eV": 3.2, "magnetic_order": "none"}, "notes_on_the_results": {"notes": ["With 2% less and more volume (steps of 0.02 in ln V), and the shape and atoms relaxed, the pressure changes by +1.24 and −1.08 GPa, which is a bulk modulus of 57.9 GPa. Each 1% of volume changes a by 0.15% and c by 0.69%.", "The r²SCAN gap changes by −84 meV when squeezed and by +90 meV when stretched, so dE/d ln V is 4.33 eV and dE/dP is −74.8 meV per GPa.", "The least direct gap changes by −87 meV when squeezed and by +93 meV when stretched, so its dE/d ln V is 4.49 eV and its dE/dP is −77.5 meV per GPa.", "Its elastic constants didn't settle whether the structure is mechanically stable, and these results are for it with its symmetry kept."]}, "run_times": {"this_property": ["r²SCAN relaxation in a fixed cell, 5 runs (12 atoms, 288 k-points): from 6 s (2 steps) to 14 s (5 steps) on 16 vCPUs (AMD EPYC), summing to 54 s.", "r²SCAN single point with band energies, 3 runs (12 atoms, 4×4×4 k-mesh, bands at 52 k-points): 10 to 13 s each on 4 vCPUs (AMD EPYC), summing to 35 s.", "Together these used 17 vCPU-minutes."]}}